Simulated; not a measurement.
{"material": "amorphous SiO₂/largely crystalline HfO₂ with an oxide layer of 50% Ga and 50% Sn, at 3.6×10¹⁴ cations/cm²", "family": "thinner and thicker dipole layers between amorphous silica and largely crystalline hafnia", "design": {"dopant": "Sn", "codopant": "Ga", "share": 50, "cations": 4}, "added_cations_1e14_per_cm2": {"Ga": 1.81, "Sn": 1.81}, "method": "Learned potentials made this structure. NEP89 quenched the two films, and PET-MAD relaxed them, and then, with every mass set to 25 u, melted the middle of the stack at 5000 K, held it at 3200 K for 4.5 ps, cooled it to 1400 K in 9 ps and then to 100 K, and relaxed it. r²SCAN at 500 eV (PAW, Γ point, dipole correction) then relaxed it for up to 12 steps, towards 0.12 eV/Å. Atoms tagged 0 stayed where the potentials put them, and those tagged 2 moved as one body. The undoped stacks' and crystalline oxides' values were calculated beforehand in the DFT code, with the same PAW files. A threshold shift is the vacuum step of a blank, which is the same stack with a layer of HfO₂, less this stack's. The blank's layer has as many cations as this one. What HSE06 adds to the blank is taken from a blank with eight. No cell was tested for whether bonds still join the silica to the hafnia.", "check_against_measurements": "At this dose the method failed its check. With La, Al and Y, mean shifts from the blank were 0.165 V off, where predicting no shift gives 0.166, though the three came out in the measured order. From the stack with no layer, which wasn't the check's zero, they were 0.05 V off. The measured values were interpolated or scaled from other doses, and the other elements and quantities are unchecked at this one. No measured shift was compared for Ga. No measured shift was compared for Sn.", "limits": "There is no silicon channel, gate metal or fixed charge, and the layer was put at the interface by hand. The potentials have no explicit long-range electrostatics. PET-MAD's energies favour large dipoles more than r²SCAN's do, so it probably exaggerates differences between layers. The slab's free faces can set its gap. The melt's height is fixed by an assumed volume for each oxide, which the added thickness mostly repeats.", "note": "This is one small glass. Its step scatters from glass to glass by 0.6 to 1.2 V, depending on the layer, so only the mean of many is a prediction. A state's shares are as the DFT code divides it among the atoms, and another division would give other shares.", "zero_of_the_shifts": "The blank only adds HfO₂ to HfO₂, which should shift nothing, yet its vacuum step lies 0.21 ± 0.05 V from that of the stack with no layer, for an unknown cause. So the zero of these shifts is unsure by about that much, and those from the blank were mostly more negative than the measured ones.", "threshold_shift_of_all_cells_V": {"mean": 0.028, "standard_error": 0.079, "cells": 119, "mean_from_the_stack_with_no_layer": 0.277}, "r2SCAN": {"vacuum_step_hafnia_less_silica_eV": -1.638, "slab_gap_eV": 3.462, "highest_filled_state_shares": {"O": 0.95, "Si": 0.01, "Hf": 0.04, "Ga": 0.0, "Sn": 0.01}, "lowest_empty_state_shares": {"O": 0.54, "Si": 0.03, "Hf": 0.13, "Ga": 0.03, "Sn": 0.27}, "threshold_shift_V": 0.961, "largest_force_left_eV_per_angstrom": 0.075, "dopants": {"Ga": {"effective_coordination_number": 3.84, "oxygen_bond_angstrom": 1.843, "share_of_its_oxygens_on_Si": 0.62, "share_of_its_oxygens_on_Hf": 0.38}, "Sn": {"effective_coordination_number": 5.37, "oxygen_bond_angstrom": 2.051, "share_of_its_oxygens_on_Si": 0.64, "share_of_its_oxygens_on_Hf": 0.36}}, "Si_O_Si_bridges": 41, "oxygens_on_one_Si": 13, "O_O_bonds": 0}, "structure_from_the_learned_potentials": {"cell_angstrom": [10.5, 10.5, 28.0], "elements": "O Si O Si O O O O O O Si O Si O O O O Si O Si O O O Si O O Si O O O O Si Si Si O O Si O Si O O O O O O O Si Si Si O Si O Si Si O Si O O O O Si O Si Si O O O O O O Si O O Hf O O O O O O O Hf O O Hf O O Hf Hf Hf Hf O O O O O Hf O O O O O Hf O Hf Hf Hf O Hf O Hf Hf O O O Hf O Hf Hf O O O O Hf O O O O O O Hf O O Hf O O Hf O O Hf Hf O O O O O Ga Sn Ga O O O O O Sn", "tags": "10001100010110110101101110011001111100011100111000100111100001000000010011211212221112221112221121211221212112211211211221221222211222112112221111111111111", "positions_angstrom": [[1.228, 3.154, 10.46], [8.499, 0.38, 6.616], [6.005, 5.307, 8.208], [9.253, 5.872, 7.151], [5.388, 2.25, 11.819], [7.158, 3.539, 9.7], [2.183, 1.842, 8.397], [8.112, 10.235, 8.059], [0.698, 2.908, 6.476], [6.179, 8.949, 9.448], [9.8, 2.844, 7.323], [10.457, 6.689, 10.809], [0.995, 1.894, 9.525], [5.594, 0.103, 7.589], [4.064, 4.294, 12.826], [8.076, 2.324, 11.755], [1.512, 9.627, 8.065], [6.231, 7.99, 10.762], [10.091, 1.973, 8.66], [9.237, 7.346, 9.99], [4.641, 4.16, 10.229], [7.318, 10.379, 5.604], [6.715, 0.745, 10.16], [5.168, 3.857, 11.746], [6.197, 8.604, 12.236], [7.854, 5.862, 6.318], [1.434, 7.113, 6.302], [0.869, 9.201, 12.261], [2.359, 8.433, 10.134], [1.994, 0.681, 6.036], [9.397, 4.352, 7.689], [0.749, 9.446, 10.693], [2.047, 8.955, 13.38], [3.883, 3.898, 14.385], [0.358, 4.149, 13.09], [4.732, 7.192, 10.722], [5.011, 2.874, 6.401], [5.503, 6.865, 6.101], [4.252, 7.87, 6.108], [7.708, 7.258, 10.599], [2.879, 7.693, 12.715], [1.027, 0.481, 10.351], [9.069, 6.907, 8.414], [4.816, 9.271, 5.393], [9.891, 8.904, 10.013], [2.438, 5.77, 10.952], [7.873, 3.816, 11.131], [2.5, 8.381, 8.457], [2.096, 2.129, 6.792], [8.59, 2.023, 6.593], [3.175, 7.146, 11.225], [5.71, 4.23, 5.82], [5.738, 3.947, 9.084], [0.949, 3.268, 14.278], [9.203, 4.57, 10.882], [6.761, 1.392, 11.655], [2.309, 4.122, 14.807], [1.685, 7.072, 7.921], [0.053, 6.23, 6.183], [9.991, 10.393, 6.31], [1.025, 9.971, 6.535], [6.638, 4.54, 11.99], [6.66, 10.376, 8.771], [6.28, 5.552, 6.607], [3.852, 8.416, 7.575], [5.303, 1.534, 5.519], [3.381, 3.003, 6.367], [5.571, 2.79, 7.945], [1.128, 8.597, 5.707], [4.325, 2.254, 14.53], [5.718, 0.02, 5.966], [2.946, 6.941, 5.616], [1.481, 1.781, 14.019], [8.175, 9.315, 16.771], [6.528, 9.232, 20.788], [6.449, 8.092, 16.843], [2.883, 0.368, 16.54], [6.526, 3.985, 20.789], [8.505, 2.507, 17.995], [8.278, 3.659, 22.6], [8.278, 8.91, 22.601], [4.776, 5.1, 21.082], [6.141, 2.659, 16.781], [1.394, 0.06, 18.842], [10.052, 1.133, 18.483], [10.027, 9.233, 20.784], [1.284, 1.217, 22.547], [8.276, 10.348, 21.074], [1.379, 4.17, 17.113], [3.027, 1.532, 18.413], [8.285, 3.831, 16.519], [10.03, 1.259, 20.593], [4.778, 1.217, 22.547], [3.024, 3.986, 20.79], [8.26, 5.453, 19.081], [8.261, 0.127, 18.975], [4.778, 10.347, 21.075], [4.755, 0.139, 18.712], [1.275, 3.657, 22.607], [1.068, 7.775, 18.051], [8.557, 7.808, 18.09], [6.527, 6.509, 20.598], [3.026, 7.763, 22.179], [6.778, 5.152, 17.063], [3.026, 2.51, 22.174], [4.79, 4.179, 17.312], [10.027, 2.513, 22.175], [3.224, 8.292, 16.881], [1.443, 9.316, 16.767], [1.273, 8.91, 22.601], [1.277, 5.098, 21.082], [9.986, 6.456, 18.524], [7.833, 2.75, 14.922], [3.03, 1.263, 20.587], [8.037, 9.112, 14.854], [3.063, 6.878, 18.451], [4.773, 3.657, 22.603], [6.635, 6.68, 18.417], [4.911, 9.318, 17.122], [10.03, 3.982, 20.788], [8.27, 1.22, 22.545], [1.27, 5.317, 18.944], [1.283, 6.47, 22.551], [1.276, 10.349, 21.074], [10.055, 10.267, 16.923], [3.032, 6.513, 20.595], [3.026, 9.238, 20.792], [10.027, 6.509, 20.598], [8.279, 6.469, 22.553], [1.036, 2.562, 18.339], [6.542, 1.535, 18.485], [6.525, 1.26, 20.589], [4.778, 8.907, 22.601], [6.528, 7.761, 22.179], [3.1, 2.977, 17.029], [0.076, 3.288, 15.667], [10.027, 7.765, 22.177], [4.851, 5.436, 18.92], [4.854, 7.904, 18.705], [6.525, 2.512, 22.172], [8.279, 5.099, 21.08], [4.777, 6.466, 22.557], [4.792, 2.644, 18.85], [6.76, 0.255, 16.918], [1.35, 8.795, 14.849], [6.798, 0.609, 13.105], [6.584, 9.355, 13.792], [6.264, 1.53, 15.017], [2.966, 0.947, 14.663], [5.335, 10.144, 15.044], [9.917, 5.168, 17.005], [4.87, 4.657, 15.336], [3.01, 5.478, 17.09], [3.121, 10.132, 13.465], [0.631, 4.86, 11.258]]}, "structure_after_r2SCAN": {"cell_angstrom": [10.5, 10.5, 28.0], "elements": "O Si O Si O O O O O O Si O Si O O O O Si O Si O O O Si O O Si O O O O Si Si Si O O Si O Si O O O O O O O Si Si Si O Si O Si Si O Si O O O O Si O Si Si O O O O O O Si O O Hf O O O O O O O Hf O O Hf O O Hf Hf Hf Hf O O O O O Hf O O O O O Hf O Hf Hf Hf O Hf O Hf Hf O O O Hf O Hf Hf O O O O Hf O O O O O O Hf O O Hf O O Hf O O Hf Hf O O O O O Ga Sn Ga O O O O O Sn", "tags": "10001100010110110101101110011001111100011100111000100111100001000000010011211212221112221112221121211221212112211211211221221222211222112112221111111111111", "positions_angstrom": [[1.213, 3.196, 10.416], [8.499, 0.38, 6.616], [6.005, 5.307, 8.208], [9.253, 5.872, 7.151], [5.475, 2.26, 11.796], [7.187, 3.61, 9.683], [2.183, 1.842, 8.397], [8.112, 10.235, 8.059], [0.698, 2.908, 6.476], [6.197, 8.965, 9.463], [9.8, 2.844, 7.323], [10.551, 6.736, 10.74], [0.997, 1.907, 9.517], [5.594, 0.103, 7.589], [4.076, 4.29, 12.756], [8.161, 2.405, 11.674], [1.512, 9.627, 8.065], [6.272, 7.989, 10.756], [10.091, 1.973, 8.66], [9.283, 7.376, 9.974], [4.629, 4.129, 10.211], [7.318, 10.379, 5.604], [6.762, 0.791, 10.11], [5.199, 3.856, 11.708], [6.208, 8.592, 12.235], [7.854, 5.862, 6.318], [1.434, 7.113, 6.302], [0.976, 9.232, 12.262], [2.407, 8.444, 10.126], [1.994, 0.681, 6.036], [9.397, 4.352, 7.689], [0.79, 9.47, 10.698], [2.208, 8.986, 13.322], [4.111, 3.93, 14.329], [0.57, 4.218, 13.08], [4.79, 7.179, 10.686], [5.011, 2.874, 6.401], [5.503, 6.865, 6.101], [4.252, 7.87, 6.108], [7.764, 7.292, 10.606], [2.961, 7.673, 12.68], [1.054, 0.509, 10.363], [9.069, 6.907, 8.414], [4.816, 9.271, 5.393], [9.919, 8.94, 10.03], [2.497, 5.778, 10.898], [7.903, 3.903, 11.109], [2.5, 8.381, 8.457], [2.096, 2.129, 6.792], [8.59, 2.023, 6.593], [3.236, 7.146, 11.183], [5.71, 4.23, 5.82], [5.738, 3.947, 9.084], [1.198, 3.283, 14.205], [9.224, 4.698, 10.959], [6.868, 1.449, 11.575], [2.537, 4.162, 14.8], [1.685, 7.072, 7.921], [0.053, 6.23, 6.183], [9.991, 10.393, 6.31], [1.025, 9.971, 6.535], [6.644, 4.581, 11.964], [6.66, 10.376, 8.771], [6.28, 5.552, 6.607], [3.852, 8.416, 7.575], [5.303, 1.534, 5.519], [3.381, 3.003, 6.367], [5.571, 2.79, 7.945], [1.128, 8.597, 5.707], [4.634, 2.313, 14.444], [5.718, 0.02, 5.966], [2.946, 6.941, 5.616], [1.815, 1.845, 13.902], [8.625, 9.449, 16.478], [7.002, 9.392, 20.57], [6.895, 8.263, 16.654], [3.276, 0.5, 16.39], [6.999, 4.146, 20.571], [8.926, 2.676, 17.795], [8.752, 3.82, 22.382], [8.752, 9.071, 22.383], [5.25, 5.26, 20.865], [6.565, 2.804, 16.58], [1.827, 0.203, 18.645], [10.47, 1.306, 18.262], [10.5, 9.394, 20.566], [1.758, 1.377, 22.33], [8.75, 10.508, 20.857], [1.798, 4.301, 16.942], [3.474, 1.685, 18.223], [8.738, 3.949, 16.264], [10.504, 1.419, 20.376], [5.252, 1.377, 22.329], [3.498, 4.147, 20.572], [8.726, 5.603, 18.853], [8.699, 0.289, 18.763], [5.252, 10.507, 20.858], [5.243, 0.296, 18.49], [1.749, 3.817, 22.39], [1.532, 7.929, 17.974], [9.042, 7.942, 17.789], [7.001, 6.67, 20.38], [3.5, 7.923, 21.961], [7.221, 5.306, 16.822], [3.5, 2.67, 21.957], [5.238, 4.326, 17.128], [10.501, 2.673, 21.958], [3.633, 8.433, 16.71], [1.847, 9.468, 16.7], [1.746, 9.07, 22.384], [1.751, 5.258, 20.864], [10.436, 6.598, 18.298], [8.203, 2.85, 14.699], [3.503, 1.424, 20.369], [8.376, 9.202, 14.59], [3.509, 7.014, 18.253], [5.246, 3.818, 22.385], [7.103, 6.823, 18.184], [5.317, 9.441, 16.941], [10.504, 4.142, 20.571], [8.744, 1.38, 22.327], [1.713, 5.443, 18.733], [1.757, 6.63, 22.333], [1.749, 10.51, 20.856], [10.472, 10.435, 16.726], [3.505, 6.673, 20.377], [3.499, 9.398, 20.575], [10.5, 6.669, 20.38], [8.752, 6.629, 22.335], [1.49, 2.696, 18.167], [7.0, 1.681, 18.275], [6.999, 1.42, 20.371], [5.252, 9.067, 22.383], [7.002, 7.921, 21.962], [3.552, 3.127, 16.879], [0.339, 3.258, 15.606], [10.501, 7.926, 21.959], [5.329, 5.59, 18.716], [5.305, 8.039, 18.504], [6.999, 2.672, 21.955], [8.753, 5.259, 20.862], [5.251, 6.627, 22.339], [5.266, 2.8, 18.671], [7.265, 0.445, 16.631], [1.591, 8.857, 14.821], [7.021, 0.645, 12.997], [6.814, 9.397, 13.68], [6.632, 1.631, 14.869], [3.316, 0.97, 14.49], [5.615, 10.235, 14.934], [10.396, 5.34, 16.746], [5.184, 4.738, 15.132], [3.449, 5.616, 16.906], [3.331, 10.128, 13.316], [0.686, 4.906, 11.226]]}, "run_times": ["melt and quench of 2 cells with the learned potential PET-MAD, 64 runs (155 atoms): 1,915 to 4,981 s each on 4 vCPUs (AMD EPYC, Intel Xeon).", "r²SCAN relaxation, 128 runs (155 atoms): 108 to 999 s each on 16 vCPUs (AMD EPYC, Intel Xeon).", "HSE06 single point, 4 runs (155 atoms): 549 to 798 s each on 16 vCPUs (AMD EPYC, Intel Xeon)."]}